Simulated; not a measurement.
{"formula": "CaYAuTe3", "space_group": "P2_1/m", "property": "orbital make-up of the electronic states", "method": {"name": "r²SCAN+rVV10, with Löwdin's projections of the states", "program": "our DFT code", "known_error": "In our tests on 61 crystals, our DFT code and VASP agreed within 0.05 eV on a centre and 1 point on a share nine times in ten, but another choice of orbitals often changes a share by 10 to 60% of itself, and typically moves a centre by 0.1 eV, or by 0.3 for an early metal's d and 0.7 for a metal's p."}, "notes": ["Our DFT code projects the states on free atoms' orbitals, made orthogonal by Löwdin's method, and our own script averages over energy, so counts and shares are approximate.", "A shell's centre is the mean energy of the middle 80% of its filled states, over all its element's atoms, and its marks are the means around their 10% and 90% points. Its count includes its share of the bonds, so a formally empty shell has one too.", "Energies are from the valence-band top, and states are counted down to −12 eV, or −17 for Y 4d, Te 5s and Te 5p. A shell may have gaps between its marks, so its centre is a mean and needn't be a level. Weight in a distant band can pull a mark far out, and the centre too.", "The shares of the highest filled and the lowest empty state are means over any states that are degenerate with them. Those within 0.3 eV can differ, since a flatter band nearby can outweigh that state.", "The rest of the states lies in shells that aren't named, such as most elements' outer s, or in no orbital, as between the atoms. Most metals' empty p shells aren't projected on, so their neighbours' counts and shares take in part of that weight.", "The empty d shell of Ca is projected on for the shares, and not for the counts.", "The d shells of Ca and Y are wide enough to take in part of the neighbours' states, so their weight in the filled states can be too high.", "These states are calculated without spin–orbit coupling, which would split Au 5d and Te 5p.", "The remaining notes are on the crystal's structure and ground state.", "Without spin–orbit coupling, a narrow gap in r²SCAN+rVV10 of a compound of Sb, Te, Hg or Tl can be too wide as well as too narrow."], "values": {"filled_shells": {"Y 4d": {"electrons_per_atom": 1.9, "centre_eV": null, "lower_mark_eV": null, "upper_mark_eV": -1.4}, "Au 5d": {"electrons_per_atom": 9.8, "centre_eV": -4.38, "lower_mark_eV": -5.4, "upper_mark_eV": -2.3}, "Te 5s": {"electrons_per_atom": 1.8, "centre_eV": -11.27, "lower_mark_eV": -11.8, "upper_mark_eV": -8.9}, "Te 5p": {"electrons_per_atom": 4.8, "centre_eV": -2.69, "lower_mark_eV": -4.9, "upper_mark_eV": -1.1}}, "shares_within_0.3_eV_of_the_valence_band_top_percent": {"Te 5p": 71, "Au 5d": 18, "Ca 3d": 5, "Y 4d": 4, "the rest": 2}, "shares_within_0.3_eV_of_the_conduction_band_bottom_percent": {"Y 4d": 35, "Ca 3d": 21, "Te 5p": 19, "Te 5s": 2, "Au 5d": 1, "the rest": 22}, "shares_of_the_highest_filled_state_percent": {"Te 5p": 76, "Au 5d": 17, "Ca 3d": 3, "Y 4d": 3, "the rest": 1}, "shares_of_the_lowest_empty_state_percent": {"Y 4d": 44, "Ca 3d": 22, "Te 5p": 12, "Te 5s": 1, "Au 5d": 1, "the rest": 19}}, "structure": {"cell": {"a": 8.352, "b": 4.255, "c": 10.148, "beta": 103.1}, "sites": [["Ca", "2e", 0.209, 0.25, 0.2808], ["Y", "2e", 0.6814, 0.25, 0.1737], ["Au", "2e", 0.0927, 0.25, 0.586], ["Te", "2e", 0.0659, 0.25, 0.8524], ["Te", "2e", 0.5881, 0.25, 0.8557], ["Te", "2e", 0.7128, 0.25, 0.4776]], "relaxed_in": "r²SCAN+rVV10", "starting_structure": "a calculated one from the Open Quantum Materials Database"}, "ground_state": {"method": "r²SCAN+rVV10", "program": "our DFT code", "energy_above_hull_meV_per_atom": 32, "magnetic_order": "none"}, "notes_on_the_results": {"notes": ["Part of Y 4d lies far down, among the s bands, which pull its lower mark down to −9.5 eV, and can pull its centre too, which comes out at −3.21 eV, so neither is given as a value."]}, "run_times": {"this_property": ["Our DFT code, r²SCAN+rVV10 single point with density of states, 2 runs (12 atoms, 84 k-points, 546-point k-mesh for the density of states): 38 to 39 s each on 16 vCPUs (AMD EPYC).", "Of these, the runs added for the analysis of the shells (methods run: r²SCAN+rVV10) used 10 vCPU-minutes.", "Of these, the runs added for the analysis of the band edges (methods run: r²SCAN+rVV10) used 10 vCPU-minutes.", "A calculation may also rest on runs that weren't added for it."]}}